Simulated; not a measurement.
{"formula": "AgCrHfSe4", "space_group": "Imma", "property": "altermagnetism and spin splitting", "method": {"name": "r²SCAN", "program": "dft", "known_error": "Its classing of a given order agreed with a second analysis for all 137 antiferromagnets in our tests, so it is as sure as the calculated order and structure."}, "notes": ["In the calculated order, spins are parallel out to 3.88 Å, and opposed in all of the Cr–Cr pairs at 6.71 Å and in 4/5 at 7.75 Å. The real crystal's pattern can be another.", "The values leave out spin–orbit coupling.", "The remaining notes are on the crystal's structure and ground state.", "With spin–orbit coupling a gap in r²SCAN is usually too narrow, so it needn't be nearer the real one than the gap without.", "r²SCAN can choose the wrong magnetic order, or give one to a crystal that really has none."], "caution": "The crystal's structure or ground state is in some doubt; see the notes after the results.", "structure": {"cell": {"a": 7.758, "b": 7.788, "c": 10.927}, "sites": [["Ag", "4e", 0, 0.25, 0.6349], ["Cr", "4c", 0.25, 0.25, 0.25], ["Hf", "4a", 0, 0, 0], ["Se", "8h", 0, 0.0323, 0.2433], ["Se", "8i", 0.2365, 0.25, 0.0128]], "relaxed_in": "r²SCAN", "starting_structure": "a calculated one, made by putting other elements into a structure from the Materials Project or the Crystallography Open Database and relaxing it with the learned potential PET-OMat"}, "values": {"is_altermagnet": false, "largest_spin_moment_within_a_sphere_μB": 2.97, "best_other_order_less_best_altermagnet_meV_per_magnetic_atom": -39}, "ground_state": {"method": "r²SCAN", "program": "dft", "energy_above_hull_meV_per_atom": 10, "magnetic_order": "antiferromagnetic"}, "notes_on_the_results": {"notes": ["It isn't an altermagnet, since a translation takes one spin's atoms to the other's, which makes the two spins' bands the same at every k-point. Of the orders that were searched, the best altermagnet lies 39 meV per Cr higher. That compares the best order of each sort on the structure and k-points of the search's rougher runs, and so leaves out what each gains by relaxing.", "The remaining notes are on the crystal's structure and ground state.", "The ground state's band edges weren't searched for again with spin–orbit coupling, so its gap with that may be too wide.", "Without a U, the gap in r²SCAN of a compound with moments on an open d shell can be several times too narrow."]}}